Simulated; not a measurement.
{"material": "monolayer BiOI on Hf(0001)", "family": "contacts to monolayer semiconductors", "design": {"channel": "BiOI", "contact": "Hf", "face": null}, "system": "monolayer BiOI on Hf(0001)", "channel": "BiOI", "contact": "Hf", "contact_structure": "hcp", "contact_face": "(0001)", "method": "One unstrained sheet on a slab of the contact, relaxed in r²SCAN+rVV10 by our DFT code, with 0.1 eV of Gaussian smearing, from a structure that the learned potential PET-MAD had chosen and relaxed. The Fermi level and the electrostatic potential are from r²SCAN+rVV10 single points in our DFT code. The work of separation is from r²SCAN+rVV10 single points on the whole and its two parts, in our DFT code. The free sheet's HSE06 band edges, from our DFT code, with spin–orbit shifts from HSE06 runs with and without the coupling in our DFT code, are placed by the electrostatic potential at the sheet's innermost atoms. The values are the cells' weighted mean. The check against measurements used spin–orbit shifts from r²SCAN+rVV10 in VASP, and wasn't repeated with the shifts that are used here.", "check_against_measurements": {"summary": "Against published spectra of 18 monolayers on clean conductors (such as those of Bruix et al.), hole barriers were 0.20 eV off (root mean square, and 0.64 at worst), and the change from one channel to another 0.13 eV off, while three monolayer transistors' electron barriers (Xing et al. and Liu et al.) were 0.16 to 0.63 eV under the calculated ones. The change from one contact to another is much less sure: in those spectra it was 0.23 eV off, no better than predicting no change (0.20), and in devices, mostly of thicker flakes that were calculated as one sheet, it was 0.34 eV off against 0.42, a gain that rests on one laboratory's series, with only 5 of 14 large calculated changes measured at half their size or more. One more measured contact gave no result, as its relaxation didn't settle. A later comparison, with one spectrum each of MoSSe, WSSe, PtTe₂, phosphorene, arsenene and PbI₂ (such as that of Sakano et al.), was worse: their hole barriers were 0.38 eV off (0.73 for phosphorene), and a change of channel 0.41 eV, against 0.73 for predicting none. Beyond those, only the dichalcogenides of Mo and W, PtSe₂, InSe and GaSe were compared. The other properties, the metallic compounds and most of the other contacts weren't.", "properties": {"electron barrier": {"bar": "missed, with an error of 0.23 eV in a change of contact in spectra, against 0.20 for predicting no change, though it met the bar in devices and, over all the spectra, for a change of channel", "least_change_taken_as_resolved": "0.45 eV"}, "hole barrier": {"bar": "missed, with an error of 0.23 eV in a change of contact in spectra, against 0.20 for predicting no change, though it met the bar in devices and, over all the spectra, for a change of channel", "least_change_taken_as_resolved": "0.45 eV"}}, "failed": {"a barrier's change between two contacts, against spectra": "an error in a change of 0.23 eV, against a bar of 0.40 and 0.20 for predicting no change, though it beat that against devices"}}, "limits": "This is an ideal, clean and static contact to an undoped sheet, unlike a metal that is evaporated straight onto one. The free sheet's edges are moved rigidly, which leaves out the contact's screening of the gap and the mixing of their states. Barriers read from transistors can be far lower. Only pure Fe, Co and Ni have spin, and no charge density wave is looked for, though a contact's free top layer can relax into one. The sheet can shift one thin slab's work function by up to about 0.3 eV.", "caution": "Some of these results are doubtful; see the notes after them.", "definitions": "The electron barrier is the sheet's conduction edge less the Fermi level, and the hole barrier the Fermi level less its valence edge. The spacing is between the two facing planes of atoms. The work of separation parts the two without letting either relax.", "free_sheet": {"structure": "matlockite type", "lattice_A": [3.984, 3.984], "ionisation_energy_eV": 6.767, "electron_affinity_eV": 4.824}, "values": {"electron_barrier_eV": -0.78, "hole_barrier_eV": 2.723, "work_function_of_slab_underside_eV": 4.551, "vacuum_level_change_on_adding_sheet_eV": -0.433, "rigid_work_of_separation_J_per_m2": 0.985, "spacing_between_outer_planes_A": 2.521}, "cells": [{"contact_thickness": "4 planes", "contact_strains": [0.0213, -0.0172], "area_A2": 79.38, "weight": 0.5, "values": {"electron_barrier_eV": -0.78, "hole_barrier_eV": 2.723, "work_function_of_slab_underside_eV": 4.543, "vacuum_level_change_on_adding_sheet_eV": -0.426, "rigid_work_of_separation_J_per_m2": 0.964, "spacing_between_outer_planes_A": 2.528}, "largest_force_eV_per_A": 0.038, "structure_from_learned_potential": {"cell_A": [[3.984, 3.984, 0.0], [-11.953, 7.969, 0.0], [0.0, 0.0, 30.588]], "symbols": ["Bi", "I", "Bi", "O", "O", "I", "Bi", "I", "Bi", "O", "O", "I", "Bi", "I", "Bi", "O", "O", "I", "Bi", "I", "Bi", "O", "O", "I", "Bi", "I", "Bi", "O", "O", "I", "Hf", "Hf", "Hf", "Hf", "Hf", "Hf", "Hf", "Hf", "Hf", "Hf", "Hf", "Hf", "Hf", "Hf", "Hf", "Hf", "Hf", "Hf", "Hf", "Hf", "Hf", "Hf", "Hf", "Hf", "Hf", "Hf", "Hf", "Hf", "Hf", "Hf", "Hf", "Hf", "Hf", "Hf", "Hf", "Hf"], "positions_A": [[-13.499, 15.439, 21.713], [-11.496, 17.427, 23.586], [-11.508, 17.423, 19.298], [-13.49, 17.432, 20.45], [-11.503, 15.442, 20.447], [-13.538, 15.375, 17.075], [-9.512, 11.461, 21.712], [-7.513, 13.444, 23.587], [-7.514, 13.445, 19.285], [-9.51, 13.455, 20.451], [-7.523, 11.45, 20.446], [-9.518, 11.456, 17.16], [-9.501, 15.448, 21.711], [-7.511, 17.431, 23.586], [-7.506, 17.439, 19.29], [-9.512, 17.43, 20.44], [-7.511, 15.442, 20.441], [-9.458, 15.442, 17.103], [-5.519, 7.485, 21.712], [-3.524, 9.459, 23.588], [-3.524, 9.478, 19.296], [-5.52, 9.465, 20.442], [-3.53, 7.468, 20.436], [-5.5, 7.531, 17.07], [-5.529, 11.455, 21.714], [-3.528, 13.442, 23.587], [-3.545, 13.448, 19.29], [-5.525, 13.439, 20.452], [-3.525, 11.451, 20.451], [-5.55, 11.43, 17.15], [0.831, 3.057, 14.496], [-0.012, -0.05, 14.467], [-1.368, 5.302, 14.513], [-2.257, 2.149, 14.441], [-3.567, 7.477, 14.525], [-4.452, 4.393, 14.412], [-5.794, 9.682, 14.516], [-6.699, 6.578, 14.424], [-8.895, 8.827, 14.444], [-0.443, 1.771, 12.028], [-9.297, 10.625, 12.028], [-2.656, 3.984, 12.028], [0.443, 4.87, 12.028], [-4.87, 6.198, 12.028], [-1.771, 7.084, 12.028], [-7.084, 8.412, 12.028], [-7.969, 5.313, 12.028], [-10.182, 7.526, 12.028], [0.885, 3.099, 9.412], [0.0, 0.0, 9.412], [-1.328, 5.313, 9.412], [-2.214, 2.214, 9.412], [-3.542, 7.526, 9.412], [-4.427, 4.427, 9.412], [-5.755, 9.74, 9.412], [-6.641, 6.641, 9.412], [-8.854, 8.854, 9.412], [-0.443, 1.771, 7.0], [-9.297, 10.625, 7.0], [-2.656, 3.984, 7.0], [0.443, 4.87, 7.0], [-4.87, 6.198, 7.0], [-1.771, 7.084, 7.0], [-7.084, 8.412, 7.0], [-7.969, 5.313, 7.0], [-10.182, 7.526, 7.0]]}, "structure_after_dft": {"cell_A": [[3.984, 3.984, 0.0], [-11.953, 7.969, 0.0], [0.0, 0.0, 30.588]], "symbols": ["Bi", "I", "Bi", "O", "O", "I", "Bi", "I", "Bi", "O", "O", "I", "Bi", "I", "Bi", "O", "O", "I", "Bi", "I", "Bi", "O", "O", "I", "Bi", "I", "Bi", "O", "O", "I", "Hf", "Hf", "Hf", "Hf", "Hf", "Hf", "Hf", "Hf", "Hf", "Hf", "Hf", "Hf", "Hf", "Hf", "Hf", "Hf", "Hf", "Hf", "Hf", "Hf", "Hf", "Hf", "Hf", "Hf", "Hf", "Hf", "Hf", "Hf", "Hf", "Hf", "Hf", "Hf", "Hf", "Hf", "Hf", "Hf"], "positions_A": [[-13.503, 15.424, 21.577], [-11.493, 17.426, 23.413], [-11.509, 17.406, 19.147], [-13.48, 17.43, 20.316], [-11.501, 15.446, 20.318], [-13.538, 15.366, 17.051], [-9.509, 11.46, 21.593], [-7.508, 13.443, 23.424], [-7.496, 13.428, 19.157], [-9.507, 13.468, 20.325], [-7.534, 11.461, 20.323], [-9.507, 11.448, 17.09], [-9.484, 15.447, 21.582], [-7.51, 17.438, 23.417], [-7.488, 17.447, 19.151], [-9.5, 17.415, 20.297], [-7.487, 15.429, 20.313], [-9.421, 15.432, 17.016], [-5.502, 7.485, 21.575], [-3.514, 9.459, 23.417], [-3.503, 9.487, 19.144], [-5.524, 9.474, 20.304], [-3.529, 7.463, 20.292], [-5.492, 7.548, 16.995], [-5.513, 11.433, 21.592], [-3.526, 13.444, 23.422], [-3.551, 13.447, 19.153], [-5.504, 13.418, 20.329], [-3.505, 11.446, 20.325], [-5.551, 11.438, 17.085], [0.808, 3.056, 14.548], [0.004, -0.053, 14.515], [-1.373, 5.318, 14.544], [-2.275, 2.13, 14.503], [-3.557, 7.485, 14.55], [-4.446, 4.4, 14.47], [-5.8, 9.678, 14.556], [-6.719, 6.575, 14.494], [-8.904, 8.853, 14.495], [-0.443, 1.771, 12.135], [-9.297, 10.625, 12.135], [-2.656, 3.984, 12.135], [0.443, 4.87, 12.135], [-4.87, 6.198, 12.135], [-1.771, 7.084, 12.135], [-7.084, 8.412, 12.135], [-7.969, 5.313, 12.135], [-10.182, 7.526, 12.135], [0.885, 3.099, 9.502], [0.0, 0.0, 9.502], [-1.328, 5.313, 9.502], [-2.214, 2.214, 9.502], [-3.542, 7.526, 9.502], [-4.427, 4.427, 9.502], [-5.755, 9.74, 9.502], [-6.641, 6.641, 9.502], [-8.854, 8.854, 9.502], [-0.443, 1.771, 7.148], [-9.297, 10.625, 7.148], [-2.656, 3.984, 7.148], [0.443, 4.87, 7.148], [-4.87, 6.198, 7.148], [-1.771, 7.084, 7.148], [-7.084, 8.412, 7.148], [-7.969, 5.313, 7.148], [-10.182, 7.526, 7.148]]}}, {"contact_thickness": "5 planes", "contact_strains": [0.0213, -0.0172], "area_A2": 79.38, "weight": 0.5, "values": {"electron_barrier_eV": -0.779, "hole_barrier_eV": 2.722, "work_function_of_slab_underside_eV": 4.559, "vacuum_level_change_on_adding_sheet_eV": -0.441, "rigid_work_of_separation_J_per_m2": 1.005, "spacing_between_outer_planes_A": 2.514}, "largest_force_eV_per_A": 0.027, "structure_from_learned_potential": {"cell_A": [[3.984, 3.984, 0.0], [-11.953, 7.969, 0.0], [0.0, 0.0, 33.119]], "symbols": ["Bi", "I", "Bi", "O", "O", "I", "Bi", "I", "Bi", "O", "O", "I", "Bi", "I", "Bi", "O", "O", "I", "Bi", "I", "Bi", "O", "O", "I", "Bi", "I", "Bi", "O", "O", "I", "Hf", "Hf", "Hf", "Hf", "Hf", "Hf", "Hf", "Hf", "Hf", "Hf", "Hf", "Hf", "Hf", "Hf", "Hf", "Hf", "Hf", "Hf", "Hf", "Hf", "Hf", "Hf", "Hf", "Hf", "Hf", "Hf", "Hf", "Hf", "Hf", "Hf", "Hf", "Hf", "Hf", "Hf", "Hf", "Hf", "Hf", "Hf", "Hf", "Hf", "Hf", "Hf", "Hf", "Hf", "Hf"], "positions_A": [[-10.418, 16.327, 24.245], [-8.42, 18.311, 26.116], [-8.426, 18.311, 21.829], [-10.41, 18.319, 22.981], [-8.422, 16.329, 22.98], [-10.448, 16.273, 19.626], [-6.426, 12.352, 24.245], [-4.432, 14.328, 26.119], [-4.431, 14.337, 21.819], [-6.426, 14.344, 22.983], [-4.439, 12.341, 22.978], [-6.427, 12.345, 19.685], [-6.419, 16.336, 24.245], [-4.433, 18.315, 26.118], [-4.424, 18.328, 21.824], [-6.43, 18.316, 22.972], [-4.427, 16.332, 22.976], [-6.372, 16.336, 19.628], [-2.438, 8.373, 24.243], [-0.446, 10.343, 26.117], [-0.442, 10.365, 21.827], [-2.437, 10.353, 22.974], [-0.451, 8.356, 22.967], [-2.412, 8.426, 19.589], [-2.445, 12.345, 24.244], [-0.448, 14.326, 26.118], [-0.461, 14.338, 21.822], [-2.441, 14.33, 22.985], [-0.444, 12.339, 22.98], [-2.468, 12.326, 19.677], [0.84, 3.031, 16.971], [-0.057, -0.044, 17.026], [-1.354, 5.276, 16.945], [-2.253, 2.205, 17.044], [-3.601, 7.463, 16.948], [-4.447, 4.382, 17.06], [-5.8, 9.711, 16.976], [-6.678, 6.586, 17.052], [-8.867, 8.801, 17.0], [-0.443, 1.771, 14.544], [-9.297, 10.625, 14.544], [-2.656, 3.984, 14.544], [0.443, 4.87, 14.544], [-4.87, 6.198, 14.544], [-1.771, 7.084, 14.544], [-7.084, 8.412, 14.544], [-7.969, 5.313, 14.544], [-10.182, 7.526, 14.544], [0.885, 3.099, 11.992], [0.0, 0.0, 11.992], [-1.328, 5.313, 11.992], [-2.214, 2.214, 11.992], [-3.542, 7.526, 11.992], [-4.427, 4.427, 11.992], [-5.755, 9.74, 11.992], [-6.641, 6.641, 11.992], [-8.854, 8.854, 11.992], [-0.443, 1.771, 9.42], [-9.297, 10.625, 9.42], [-2.656, 3.984, 9.42], [0.443, 4.87, 9.42], [-4.87, 6.198, 9.42], [-1.771, 7.084, 9.42], [-7.084, 8.412, 9.42], [-7.969, 5.313, 9.42], [-10.182, 7.526, 9.42], [0.885, 3.099, 7.0], [0.0, 0.0, 7.0], [-1.328, 5.313, 7.0], [-2.214, 2.214, 7.0], [-3.542, 7.526, 7.0], [-4.427, 4.427, 7.0], [-5.755, 9.74, 7.0], [-6.641, 6.641, 7.0], [-8.854, 8.854, 7.0]]}, "structure_after_dft": {"cell_A": [[3.984, 3.984, 0.0], [-11.953, 7.969, 0.0], [0.0, 0.0, 33.119]], "symbols": ["Bi", "I", "Bi", "O", "O", "I", "Bi", "I", "Bi", "O", "O", "I", "Bi", "I", "Bi", "O", "O", "I", "Bi", "I", "Bi", "O", "O", "I", "Bi", "I", "Bi", "O", "O", "I", "Hf", "Hf", "Hf", "Hf", "Hf", "Hf", "Hf", "Hf", "Hf", "Hf", "Hf", "Hf", "Hf", "Hf", "Hf", "Hf", "Hf", "Hf", "Hf", "Hf", "Hf", "Hf", "Hf", "Hf", "Hf", "Hf", "Hf", "Hf", "Hf", "Hf", "Hf", "Hf", "Hf", "Hf", "Hf", "Hf", "Hf", "Hf", "Hf", "Hf", "Hf", "Hf", "Hf", "Hf", "Hf"], "positions_A": [[-10.415, 16.323, 24.09], [-8.404, 18.325, 25.926], [-8.42, 18.301, 21.656], [-10.389, 18.329, 22.829], [-8.413, 16.346, 22.833], [-10.445, 16.265, 19.555], [-6.418, 12.358, 24.107], [-4.418, 14.342, 25.937], [-4.405, 14.328, 21.672], [-6.418, 14.37, 22.838], [-4.447, 12.361, 22.834], [-6.417, 12.357, 19.591], [-6.393, 16.347, 24.096], [-4.42, 18.337, 25.932], [-4.398, 18.348, 21.667], [-6.408, 18.312, 22.809], [-4.393, 16.326, 22.825], [-6.322, 16.334, 19.525], [-2.409, 8.384, 24.087], [-0.424, 10.359, 25.93], [-0.41, 10.387, 21.657], [-2.434, 10.374, 22.813], [-0.437, 8.362, 22.801], [-2.393, 8.454, 19.504], [-2.424, 12.331, 24.104], [-0.436, 14.341, 25.935], [-0.461, 14.343, 21.663], [-2.412, 14.313, 22.841], [-0.413, 12.344, 22.837], [-2.459, 12.335, 19.587], [0.831, 3.023, 17.029], [-0.074, -0.042, 17.069], [-1.346, 5.284, 16.986], [-2.261, 2.217, 17.061], [-3.611, 7.465, 17.02], [-4.446, 4.382, 17.068], [-5.801, 9.741, 17.008], [-6.684, 6.581, 17.074], [-8.847, 8.802, 17.033], [-0.443, 1.771, 14.62], [-9.297, 10.625, 14.62], [-2.656, 3.984, 14.62], [0.443, 4.87, 14.62], [-4.87, 6.198, 14.62], [-1.771, 7.084, 14.62], [-7.084, 8.412, 14.62], [-7.969, 5.313, 14.62], [-10.182, 7.526, 14.62], [0.885, 3.099, 12.097], [0.0, 0.0, 12.097], [-1.328, 5.313, 12.097], [-2.214, 2.214, 12.097], [-3.542, 7.526, 12.097], [-4.427, 4.427, 12.097], [-5.755, 9.74, 12.097], [-6.641, 6.641, 12.097], [-8.854, 8.854, 12.097], [-0.443, 1.771, 9.524], [-9.297, 10.625, 9.524], [-2.656, 3.984, 9.524], [0.443, 4.87, 9.524], [-4.87, 6.198, 9.524], [-1.771, 7.084, 9.524], [-7.084, 8.412, 9.524], [-7.969, 5.313, 9.524], [-10.182, 7.526, 9.524], [0.885, 3.099, 7.161], [0.0, 0.0, 7.161], [-1.328, 5.313, 7.161], [-2.214, 2.214, 7.161], [-3.542, 7.526, 7.161], [-4.427, 4.427, 7.161], [-5.755, 9.74, 7.161], [-6.641, 6.641, 7.161], [-8.854, 8.854, 7.161]]}}], "notes_on_the_results": {"notes": ["in the slab's own method the sheet's conduction edge lies at −0.62 eV from the Fermi level, so with 0.1 eV of smearing electrons enter that band and hold the Fermi level there; the electron barrier uses HSE06's edge with its spin–orbit shift, which lies at −0.16 eV from that one", "a negative electron barrier means that there is none, and its size is overstated, by up to 0.16 eV, since in the slab's own method, which has no spin–orbit coupling, that band begins to fill so much later", "some of the sheet's atoms lie about a bond's length from the contact's, so mixed states may lie in its gap"]}, "run_times": ["starting structure from the learned potential PET-MAD, 2 runs (66 to 75 atoms): 51 to 53 s each on 16 vCPUs (AMD EPYC).", "r²SCAN+rVV10 relaxation in our DFT code, 2 runs (66 to 75 atoms): 1,481 to 2,092 s each on 16 vCPUs (AMD EPYC).", "r²SCAN+rVV10 single point in our DFT code (66 atoms): 350 s on 16 vCPUs (AMD EPYC).", "r²SCAN+rVV10 single points on the whole and its two parts in our DFT code, 2 runs (66 to 75 atoms): 449 to 859 s each on 16 vCPUs (AMD EPYC, Intel Xeon).", "r²SCAN+rVV10 single point in our DFT code (75 atoms): 250 s on 60 vCPUs (AMD EPYC).", "HSE06 run on the free sheet of BiOI for its spin–orbit shifts, without the coupling, started from r²SCAN, in our DFT code (6 atoms): 30 s on 16 vCPUs (Intel Xeon).", "HSE06 run on the free sheet of BiOI for its spin–orbit shifts, with the coupling, started from r²SCAN, in our DFT code (6 atoms): 369 s on 16 vCPUs (Intel Xeon)."]}